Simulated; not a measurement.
{"formula": "Rh2CuAl3", "space_group": "Cmmm", "property": "Bader charges", "method": {"name": "r²SCAN, with Bader's analysis of the density", "program": "our DFT code", "known_error": "In our tests on over 100 crystals, our DFT code's and VASP's mean charges of an element differed by 0.01 e in the median, and by about 0.3 e at most, in perchlorates, where our DFT code's match a calculation with all the electrons."}, "notes": ["Sites are numbered by element in the order of the structure's list, and are given only where an element's atoms differ by 0.05 e or more.", "A Bader charge is not an oxidation state: in a salt it's usually smaller, and in an alloy it also counts how the atoms share the space.", "Our own script averages the atoms' charges, and gives any maximum of the density on a bond between two like atoms of a non-metal or metalloid to those atoms.", "Electrons between the atoms, as in an electride, count as an atom's unless the density has a maximum there."], "structure": {"cell": {"a": 4.211, "b": 12.699, "c": 2.957}, "sites": [["Rh", "4i", 0, 0.3358, 0], ["Cu", "2a", 0, 0, 0], ["Al", "2c", 0.5, 0, 0.5], ["Al", "4j", 0, 0.1678, 0.5]], "relaxed_in": "r²SCAN", "starting_structure": "a calculated one from the Alexandria database"}, "values": {"mean_charges_e": {"Rh": -2.4, "Cu": -1.05, "Al": 1.95}, "charges_of_unlike_sites_e": {"Al1": 1.9, "Al2": 1.97}, "mean_basin_volumes_Å3": {"Rh": 22.8, "Cu": 16.2, "Al": 5.7}}, "ground_state": {"method": "r²SCAN", "program": "our DFT code", "energy_above_hull_meV_per_atom": 52, "magnetic_order": "none"}, "run_times": {"this_property": ["Our DFT code, r²SCAN single point with Bader charges (6 atoms, 1,080 k-points): 29 s on 4 vCPUs (Intel Xeon)."]}}